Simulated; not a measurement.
{"formula": "Pt5CdSb", "space_group": "P4/mmm", "property": "Mössbauer parameters", "of": {"nucleus": "121Sb"}, "method": {"name": "r²SCAN", "program": "dft", "known_error": "In our tests its isomer shifts missed 16 measured ones by 0.5 mm/s on average, and its quadrupole couplings missed 83 measured ones of various elements, three of them Sb's, by 10% in the median."}, "notes": ["The parameters are for atoms at rest. Velocities are for the γ ray of 37.13 keV. The coupling is eQVzz, for the ground level's tabulated quadrupole moment Q of −543 mb (Stone, IAEA, INDC(NDS)-0833, 2021).", "The isomer shift is against InSb, from the density at the nucleus by a straight line that is fitted to the measured shifts of 16 sites. In our tests that line put InSb itself at +0.47 mm/s, and not at zero. How well it ranks similar crystals hasn't been tested.", "Spin–orbit coupling is left out, which can move the gradients at and beside Pt and Sb. In our tests it moved some heavy elements' by next to nothing, and Bi's in Bi₂Se₃ by over half."], "values": {"sites": {"Sb": {"isomer_shift_mm_per_s": 2.69, "quadrupole_coupling_mm_per_s": 0.87, "Vzz_1e21_V_per_m2": -1.98, "asymmetry": 0, "Vzz_axis": "along c"}}}, "structure": {"cell": {"a": 3.985, "c": 7.687}, "sites": [["Pt", "1a", 0, 0, 0], ["Pt", "4i", 0, 0.5, 0.2664], ["Cd", "1c", 0.5, 0.5, 0], ["Sb", "1b", 0, 0, 0.5]], "relaxed_in": "r²SCAN", "starting_structure": "a calculated one, made by putting other elements into a structure from the Materials Project or the Crystallography Open Database and relaxing it with the learned potential PET-OMat"}, "ground_state": {"method": "r²SCAN", "program": "dft", "energy_above_hull_meV_per_atom": 0, "magnetic_order": "none"}, "notes_on_the_results": {"notes": ["By Löwdin's projections, Sb's valence shell holds 1.57 s and 3.32 p electrons, of which the p orbital along the axis of Vzz holds 1.12 electrons, and the two across it 1.10 each on average. These counts move charge from anions to cations, so they compare only between sites with like neighbours, and to about 0.03 electron. In our tests an imbalance of under 0.2 electron followed the gradient poorly. In a few test crystals an s electron was worth about −19 mm/s of shift, and a p electron +1."]}, "run_times": {"this_property": ["r²SCAN single point with electric field gradients (7 atoms, 3,150 k-points): 14 s on 16 vCPUs (Intel Xeon).", "r²SCAN single point with electric field gradients (7 atoms, 1,536 k-points): 26 s on 4 vCPUs (Intel Xeon).", "r²SCAN single point (7 atoms, 810 k-points): 19 s on 4 vCPUs (Intel Xeon).", "Together these used 6.7 vCPU-minutes."]}}